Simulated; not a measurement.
{"formula": "SiO2", "space_group": "Pm-3m", "property": "Bader charges", "method": {"name": "r²SCAN, with Bader's analysis of the density", "program": "our DFT code", "known_error": "In our tests on over 100 crystals, our DFT code's and VASP's mean charges of an element differed by 0.01 e in the median, and by about 0.3 e at most, in perchlorates, where our DFT code's match a calculation with all the electrons."}, "notes": ["A Bader charge is not an oxidation state: in a salt it's usually smaller, and in an alloy it also counts how the atoms share the space.", "Our own script averages the atoms' charges, and gives any maximum of the density on a bond between two like atoms of a non-metal or metalloid to those atoms.", "The remaining notes are on the crystal's structure and ground state.", "A real form can lie above another if it is made at high pressure or temperature. DFT can also misrank two forms, as r²SCAN puts rutile above anatase, and hcp Co above bcc.", "The gap in r²SCAN is typically 20 to 30% too narrow, by our tests."], "caution": "The crystal's structure or ground state is in some doubt; see the notes after the results.", "values": {"mean_charges_e": {"Si": 3.37, "O": -1.68}, "mean_basin_volumes_Å3": {"Si": 2.7, "O": 18.3}}, "structure": {"cell": {"a": 11.909}, "sites": [["Si", "24k", 0, 0.1833, 0.3689], ["O", "12h", 0.2166, 0.5, 0], ["O", "12i", 0, 0.2965, 0.2965], ["O", "24m", 0.1109, 0.1109, 0.3396]], "relaxed_in": "r²SCAN", "starting_structure": "a measured one from the Crystallography Open Database"}, "ground_state": {"method": "r²SCAN", "program": "our DFT code", "energy_above_hull_meV_per_atom": 25, "magnetic_order": "none"}, "notes_on_the_results": {"notes": ["The basins leave out 44% of the cell, where the density is under 0.001 electrons per bohr³.", "The remaining notes are on the crystal's structure and ground state.", "The crystal lies 25 meV per atom above another structure of this formula, a measured one (COD 9005017) in space group P3_221."]}, "run_times": {"this_property": ["Our DFT code, r²SCAN single point with Bader charges (72 atoms, 32 k-points): 45 s on 16 vCPUs (AMD EPYC)."]}}